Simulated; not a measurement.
{"formula": "Na2S2O3", "space_group": "P2_1/c", "property": "large polarons", "method": {"name": "r²SCAN, by Fröhlich's model and Feynman's solution of it, from the band masses, the Born charges and the vibrations at Γ", "program": "dft", "known_error": "In our tests on six simple semiconductors and halides, the electrons' coupling lay within 20% of the value that follows from measurements in five (listed by Devreese, arXiv:cond-mat/0004497) and was half of it in CuCl (whose measured phonon we took from memory), and holes, edges of d or f bands and compounds of Pb, Bi or Po weren't tested."}, "notes": ["Masses are in electron masses, at the polar phonons' energy from each band edge, and α is the Fröhlich coupling. The model leaves out short-range forces, which can trap a carrier whatever its α.", "Here k is in the reciprocal vectors of the cell that is given.", "The remaining notes are on the crystal's structure and ground state.", "The gap in r²SCAN is typically 20 to 30% too narrow, by our tests."], "structure": {"cell": {"a": 8.48, "b": 8.077, "c": 6.4, "beta": 96.81}, "sites": [["Na", "4e", 0.0464, 0.1967, 0.1236], ["Na", "4e", 0.4177, 0.6261, 0.7046], ["S", "4e", 0.2331, 0.5479, 0.2044], ["S", "4e", 0.2883, 0.1047, 0.4753], ["O", "4e", 0.1182, 0.0372, 0.824], ["O", "4e", 0.1634, 0.7041, 0.1163], ["O", "4e", 0.3834, 0.5857, 0.3394]], "relaxed_in": "r²SCAN", "starting_structure": "a measured one from the Crystallography Open Database"}, "values": {"electron_frohlich_coupling": null, "electron_polaron_binding_meV": null, "electron_polaron_mass_m_e": null, "hole_frohlich_coupling": 15.7, "hole_polaron_binding_meV": null, "hole_polaron_mass_m_e": null, "mean_longitudinal_polar_phonon_meV": 39}, "ground_state": {"method": "r²SCAN", "program": "dft", "energy_above_hull_meV_per_atom": 44, "magnetic_order": "none"}, "notes_on_the_results": {"notes": ["ε∞ is 2.60 and ε₀ is 5.93, and 1/ε∞ − 1/ε₀, as a mean over directions, is 0.216. The longitudinal polar modes that screen most lie between 17 and 143 meV. One mean stands for them only roughly.", "Electrons, at Γ: the conductivity mass is 2.8, and α uses ⟨√m⟩² = 0.83. Summed over the polar modes, α is 3.91, and with a mean phonon of 39 meV the length √(ħ/2mω) is 10.8 Å. The polaron is bound by 163 meV, and its mass is 7.6. By direction and band, the masses run from about 0.53 to 15 or more, so one mass stands for them only roughly. Many carriers would lie further from the edge than the band was followed, so the conductivity mass and the polaron's mass are rough. The band is no ellipsoid, and by a rough estimate its warping could change the polaron's mass by over a fifth. None of these numbers for the electrons counts as a value, since in some directions their band turns back short of the energy at which its mass is fitted, so that the fitted masses jump from one direction to the next, and since in r²SCAN another valley at the zone-boundary point k = (0.5, 0, 0), or a flat stretch of the band, lies within 0.05 eV of their edge, and the model leaves that out.", "Holes, at the zone-boundary point k = (0.5, 0.5, −0.5): the conductivity mass is 12, and α uses ⟨√m⟩² = 14, over 2 bands. Summed over the polar modes, α is 15.70, and with a mean phonon of 40 meV the length √(ħ/2mω) is 2.6 Å. The polaron is bound by 1160 meV, and its mass is 25000. With the band's anisotropy, the coupling adds to the polaron's mass, to first order, as α = 24.50 would in a round band. The bands' mixing, which is left out, would make the polaron heavier. By direction and band, the masses run from about 3.6 to 140 or more, so one mass stands for them only roughly. The polaron's binding and mass count as no value, since so strongly coupled a carrier may well trap itself and hop, which a large polaron's model doesn't describe. Many carriers would lie further from the edge than the band was followed, so the conductivity mass and the polaron's mass are rough.", "Each band within 0.12 eV of an edge is calculated out to 0.4 Å⁻¹ from it, and interpolated smoothly between the calculated directions. The conductivity mass is from the carriers' mean squared speed in those bands, by Boltzmann's weights. Their kT is set to two fifths of the phonons' energy, so that a parabolic band's current would be carried at that energy.", "For the coupling and the range of masses, a band is taken as a parabola in each direction, which understates α and the polaron's mass where it flattens further out. Where it doesn't reach the phonons' energy, the parabola is fitted where it comes nearest to that, and is rough. In the coupling, a split-off band counts by its Boltzmann factor at 300 K, or is left out if it's over 0.04 eV away and flat in some direction. A polaron's mass is the conductivity mass times the factor that Feynman's whole solution gives for the ellipsoid that best fits its band."]}, "run_times": {"this_property": ["r²SCAN DFPT Γ-point phonons, permittivity and Born charges with their ground state (28 atoms, 24 k-points, further k-points of its own for the field's response): 1.9 min on 16 vCPUs (Intel Xeon).", "r²SCAN single point with band energies, 3 runs (28 atoms, 24 k-points): from 14 s (bands at 15 k-points) to 37 s (bands at 105 k-points) on 16 vCPUs (Intel Xeon), summing to 80 s.", "r²SCAN single point with band energies (28 atoms, 24 k-points, bands at 5 k-points): 28 s on 4 vCPUs (Intel Xeon).", "Together these used 53 vCPU-minutes."]}}